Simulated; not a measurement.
{"formula": "Y6Fe2Cu", "space_group": "Immm", "property": "magnetic ground state among collinear orders", "method": {"name": "r²SCAN", "program": "dft", "known_error": "On metals of V to Ni other than oxides and halides in our tests, it told rightly whether a magnet has a net moment or is an antiferromagnet in 82 of 96, made strong magnets' net moments 14% too large on average, and gave moments to 13 of 22 that have no magnetic order. Its competing phases and elements may have used any of our builds. Put on one zero, their energies agreed within 0.13 meV per atom in nine of ten, but about one magnetic run in fifty ended in another state."}, "notes": ["The moments are spins alone, and a site's is that within a sphere whose radius is about 0.4 of its atom's shortest bond.", "A label such as Y1 counts that element's sites, in the structure's order.", "r²SCAN puts the magnetic metals Cr, Fe and Co too low in energy beside many of their compounds, so one that has been made can seem unstable, most of all where that element is among its competing phases.", "Plain r²SCAN's moments in the antiferromagnetic metals that we tested were about right where the measured ones are large, but 1 to 2 μB too high where those are about 2 μB or less. Plain r²SCAN also gives moments, small or large, to many metals that have no magnetic order."], "caution": "Some of these results are doubtful; see the notes after them.", "structure": {"cell": {"a": 9.699, "b": 9.403, "c": 9.894}, "sites": [["Y", "8l", 0, 0.3082, 0.246], ["Y", "8m", 0.1987, 0, 0.1823], ["Y", "8n", 0.2669, 0.321, 0], ["Fe", "4g", 0, 0.1244, 0], ["Fe", "4i", 0, 0, 0.3903], ["Cu", "2b", 0, 0.5, 0.5], ["Cu", "2d", 0.5, 0, 0.5]], "relaxed_in": "r²SCAN", "starting_structure": "a guess, made by putting other elements into a known structure and scaling its cell"}, "values": {"magnetic_order": "antiferromagnetic", "kind_of_order_is_decided_in_this_method": true, "net_moment_μB_per_formula_unit": 0.0, "site_moments_μB": {"Y1": [0.15, -0.15], "Y2": [0.22, -0.22], "Y3": [0.1, -0.1], "Fe1": [2.43, -2.43], "Fe2": [2.27, -2.27], "Cu1": [0.04, -0.04]}, "list_of_orders": [{"order": "the ground state's order (spins opposed in none of the Fe2–Fe2 pairs at 2.18 Å, none of the Fe1–Fe2 pairs at 3.98 Å, none at 6.10 Å and all at 6.13 Å)", "energy_meV_per_magnetic_atom": -9.2}, {"order": "parallel spins", "energy_meV_per_magnetic_atom": 0}, {"order": "spins opposed in none of the Fe2–Fe2 pairs at 2.18 Å, none of the Fe1–Fe2 pairs at 3.98 Å, none at 6.10 Å and half at 6.13 Å", "energy_meV_per_magnetic_atom": 12.0}, {"order": "spins opposed in all of the Fe2–Fe2 pairs at 2.18 Å, half of the Fe1–Fe2 pairs at 3.98 Å, half at 6.10 Å and half at 6.13 Å", "energy_meV_per_magnetic_atom": 133}]}, "ground_state": {"method": "r²SCAN", "program": "dft", "energy_above_hull_meV_per_atom": 100}, "notes_on_the_results": {"notes": ["By their coarse meshes of k-points, the list's energies can be several meV off.", "Spins are parallel out to 4.04 Å, and opposed in all of the Fe1–Fe2 pairs at 6.10 Å and in none at 6.14 Å. The spins form alternating (100) layers, 4.8 Å apart.", "This is the lowest state found from 24 collinear starts. The list's distances and energies, per Fe, are from rougher runs with fewer k-points, on the structure relaxed from parallel spins. With the two compared states relaxed and with the full k-points, this state lies 13.1 meV per Fe below parallel spins. The list leaves out further states, from +44 up."]}}